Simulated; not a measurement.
{"formula": "Mg3ReH7", "space_group": "P6_3/mmc", "property": "large polarons", "method": {"name": "r²SCAN, by Fröhlich's model and Feynman's solution of it, from the band masses, the Born charges and the vibrations at Γ", "program": "dft", "known_error": "In our tests on six simple semiconductors and halides, the electrons' coupling lay within 20% of the value that follows from measurements in five (listed by Devreese, arXiv:cond-mat/0004497) and was half of it in CuCl (whose measured phonon we took from memory), and holes, edges of d or f bands and compounds of Pb, Bi or Po weren't tested."}, "notes": ["Spin–orbit coupling is left out. Where an edge is made of the levels of Re, other than s levels, it can change that carrier's mass severalfold, and the other values change with the mass.", "Masses are in electron masses, at the polar phonons' energy from each band edge, and α is the Fröhlich coupling. The model leaves out short-range forces, which can trap a carrier whatever its α.", "Here k is in the reciprocal vectors of the cell that is given.", "The remaining notes are on the crystal's structure and ground state.", "The gap in r²SCAN is typically 20 to 30% too narrow, by our tests."], "caution": "Some of these results are doubtful; see the notes after them.", "values": {"electron_frohlich_coupling": null, "electron_polaron_binding_meV": null, "electron_polaron_mass_m_e": null, "hole_frohlich_coupling": null, "hole_polaron_binding_meV": null, "hole_polaron_mass_m_e": null, "mean_longitudinal_polar_phonon_meV": null}, "structure": {"cell": {"a": 4.822, "c": 10.553}, "sites": [["Mg", "2b", 0, 0, 0.25], ["Mg", "4f", "1/3", "2/3", 0.0686], ["Re", "2a", 0, 0, 0], ["H", "2c", "1/3", "2/3", 0.25], ["H", "12k", 0.1685, 0.337, 0.5981]], "relaxed_in": "r²SCAN", "starting_structure": "a calculated one from the Materials Project"}, "ground_state": {"method": "r²SCAN", "program": "dft", "energy_above_hull_meV_per_atom": 0, "magnetic_order": "none"}, "notes_on_the_results": {"notes": ["A vibration at Γ is imaginary, at 119i cm⁻¹, so the crystal would distort. That vibration's kinetic energy is 100% H.", "ε∞ is 4.54. What follows is for the undistorted crystal, and leaves out any vibration that stays imaginary with the long wave's own field. By the others, 1/ε∞ − 1/ε₀, as a mean over directions, is 0.180. The longitudinal polar modes that screen most lie between 14 and 104 meV. One mean stands for them only roughly. Of all this, only ε∞ counts as a value.", "Electrons, at a point near k = (0.41, 0, 0): the conductivity mass is 0.91, and α uses ⟨√m⟩² = 0.92. Summed over the polar modes, α is 3.41, and with a mean phonon of 41 meV the length √(ħ/2mω) is 10.1 Å. The polaron is bound by 145 meV, and its mass is 1.9. None of these numbers for the electrons counts as a value, since the crystal would distort.", "Holes, at M: the conductivity mass is 2.2, and α uses ⟨√m⟩² = 2.6. Summed over the polar modes, α is 5.65, and with a mean phonon of 41 meV the length √(ħ/2mω) is 6.0 Å. The polaron is bound by 254 meV, and its mass is 20. With the band's anisotropy, the coupling is taken to add to the polaron's mass as α = 6.42 would in a round band. By direction and band, the masses run from about 1.6 to 6.7 or more, so one mass stands for them only roughly. The polaron's binding and mass are unsure, since so strongly coupled a carrier may well trap itself and hop, which a large polaron's model doesn't describe. None of these numbers for the holes counts as a value, since the crystal would distort."]}, "run_times": {"this_property": ["r²SCAN DFPT Γ-point phonons, permittivity and Born charges with their ground state (22 atoms, 75 k-points, further k-points of its own for the field's response): 18 s on 16 vCPUs (AMD EPYC).", "r²SCAN single point with band energies, 2 runs (22 atoms, 75 k-points): 2 s (bands at 49 k-points) and 9 s (bands at 92 k-points) on 16 vCPUs.", "r²SCAN single point with band energies (22 atoms, 75 k-points, bands at 1 k-point): 6 s on 4 vCPUs (Intel Xeon).", "Together these used 8.1 vCPU-minutes."]}}